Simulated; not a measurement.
{"formula": "NiRhTe4", "space_group": "P2/m", "property": "electric field gradients and quadrupole couplings", "method": {"name": "r²SCAN+rVV10", "program": "our DFT code", "known_error": "In our tests on 74 crystals, 83 quadrupole couplings of various elements lay typically 10% from the measured ones, and within 25% four times in five, though small ones can be far off."}, "notes": ["The gradients are for atoms at rest. Vzz is the tensor's principal value of largest size. A coupling is the size of eQVzz/h, for the isotope's tabulated quadrupole moment Q (Stone, IAEA, INDC(NDS)-0833, 2021). A site's number counts its element's sites in the structure's order.", "Spin–orbit coupling is left out, which can move the gradients at and beside Te. In our tests it moved some heavy elements' by next to nothing, and Bi's in Bi₂Se₃ by over half.", "The gradient at Ni is less sure than the known error says. In our repeats of gradients over 0.3 × 10²¹ V/m² that passed our other checks, our DFT code's and VASP's sizes differed by over a quarter at 17 of 48 sites of Ni and 12 of 44 of Ir, against 4% of all others."], "caution": "Some of these results are doubtful; see the notes after them.", "structure": {"cell": {"a": 5.296, "b": 3.915, "c": 6.767, "beta": 89.79}, "sites": [["Ni", "1a", 0, 0, 0], ["Rh", "1f", 0, 0.5, 0.5], ["Te", "2m", 0.2566, 0, 0.6687], ["Te", "2n", 0.2392, 0.5, 0.1592]], "relaxed_in": "r²SCAN+rVV10", "starting_structure": "a calculated one from the Alexandria database"}, "values": {"sites": {"Ni": {"Vzz_1e21_V_per_m2": 1.3, "asymmetry": 0.3, "Vzz_axis": "at 75° to its shortest bond (to Te)", "isotope": "61Ni", "quadrupole_coupling_size_MHz": 5.1, "highest_NQR_line_MHz": 2.59}, "Rh": {"Vzz_1e21_V_per_m2": 3.01, "asymmetry": 0.17}, "Te1": {"Vzz_1e21_V_per_m2": 15.2, "asymmetry": 0.08}, "Te2": {"Vzz_1e21_V_per_m2": 14.5, "asymmetry": 0.44}}}, "ground_state": {"method": "r²SCAN+rVV10", "program": "our DFT code", "energy_above_hull_meV_per_atom": 4, "magnetic_order": "none"}, "notes_on_the_results": {"notes": ["At Ni, a coarser mesh of k-points changes the gradient by 6%.", "By Löwdin's projections, Ni's d orbitals hold 8.82 electrons, and dxy + dx²−y² − (dxz + dyz)/2 − dz² is −0.01, with z along the axis of Vzz. These counts move charge from anions to cations, so they compare only between sites with like neighbours, and to about 0.03 electron. A positive imbalance makes Vzz more positive, but uneven p orbitals, which aren't counted, often outweigh it.", "At Rh, Te1 and Te2, a coarser mesh of k-points may change the gradient by up to a quarter, or by 0.04 × 10²¹ V/m² where it is small."]}, "run_times": {"this_property": ["Our DFT code, r²SCAN+rVV10 single point with electric field gradients, 2 runs (6 atoms): 8 s (1,296 k-points) and 16 s (2,688 k-points) on 16 vCPUs (AMD EPYC).", "Our DFT code, r²SCAN+rVV10 single point (6 atoms, 630 k-points): 15 s on 16 vCPUs (Intel Xeon).", "Together these used 10 vCPU-minutes."]}}